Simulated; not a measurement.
{"molecule": "Ti(NH2)(NMe2)2", "what": "How amidobis(dimethylamido)titanium ionises, takes up an electron and breaks into ions, in the gas", "formula": "C4H14N3Ti", "ligands": {"NH2": "amido", "NMe2": "dimethylamido"}, "about": "Each species is calculated as one molecule in vacuum, in its lowest form found. Molecules are chosen to fill series, and some have never been made.", "series": ["The ions of M(NH2)(NMe2)2, in the gas", "The ions of Ti(NMe2)2X, in the gas", "The ions of Ti(NH2)X2, in the gas", "The ions of Ti(NH2)ₙ(NMe2)2, in the gas", "The ions of Ti(NH2)₃₋ₙ(NMe2)ₙ, in the gas", "The ions of Ti(NH2)(NMe2)ₙ, in the gas", "Ions by the loss of NH2 from M(NH2)(NMe2)2, in the gas", "Ions by the loss of X from Ti(NMe2)2X, in the gas", "Ions by the loss of NH2 from Ti(NH2)X2, in the gas", "Ions by the loss of NH2 from Ti(NH2)₃₋ₙ(NMe2)ₙ, in the gas", "Ions by the loss of NH2 from Ti(NH2)(NMe2)ₙ, in the gas", "Ions by the loss of NMe2 from M(NH2)(NMe2)2, in the gas", "Ions by the loss of NMe2 from Ti(NMe2)2X, in the gas", "Ions by the loss of X from Ti(NH2)X2, in the gas", "Ions by the loss of NMe2 from Ti(NH2)ₙ(NMe2)2, in the gas", "Ions by the loss of NMe2 from Ti(NH2)₃₋ₙ(NMe2)ₙ, in the gas"], "method": {"program": "PySCF 2.15.1, with density fitting. Our own code converges most of its orbitals, by direct minimisation, moves the atoms, and does some of its sums in a faster order.", "structures": "Relaxed in ωB97X-D3(BJ) and def2-TZVP (def2-SVP on C and H past 12 atoms), with core potentials beyond Kr, and with diffuse s and p functions for an anion. Differences of its forces gave the harmonic vibrations. Hirshfeld's charges and spins rest on spherical, spin-restricted Hartree–Fock atoms in their ground configurations, with fractional fillings.", "search": "A neutral's shapes, conformers and spins were searched with the learned potential OrbMol-v2, and then with DFT. Each ion was relaxed in its likely spins, first in def2-SVP, from the neutral's structure, from forms that the potential proposed and, with up to 8 atoms, from stretched and bent ones. NMe2⁺ also started with a hydrogen moved on to the radical's N, O or S. An ion is given in the lowest form that any start reached, even if its bonds changed. Other isomers weren't searched for, and may lie lower.", "energies": "Differences of single points on those structures, with all electrons and scalar relativity (X2C), in x2c-TZVPPall with diffuse s, p and d functions (on H, x2c-TZVPall with a diffuse s). Each electronic state is the lowest found in ωB97X-D3(BJ), and the other methods start from it. Open shells are unrestricted, and so is a singlet where that was found to lower it. The main method is ωB97M-V, whose VV10 term is added after convergence, and B2GP-PLYP is a double hybrid. Each species has the spin that is lowest in ωB97M-V, unless all three other functionals put another lower. PBE0, and r²SCAN more so, tend to spread a hole or an extra electron too widely, which makes such ions too stable. An anion counts only if it holds its electron, in ωB97M-V and at its own structure, since the energy of one that doesn't depends on the basis.", "shared_terms": "Every method's value includes the same spin–orbit shift, from two-component X2C with Boettger's screening, in a split-valence basis, with 30% exact and 70% non-collinear Slater exchange, whose spin part is scaled where a transition metal's spin would otherwise change. In tests that scaling itself lowered a state by up to 0.14 eV (2% of an ionisation energy), and which states had it isn't recorded. The shift can also miss much of a degenerate level's lowering, which matters most in small radicals of heavy metals. Adiabatic values and thresholds are for 0 K, with the same unscaled zero-point energies. Vertical ones have none. An affinity is positive where the anion lies below the neutral.", "neutrals_whose_search_was_refined_in_PBE0-D3(BJ)_in_dft": ["Ti(NH2)(NMe2)2", "Ti(NMe2)2", "NH2", "NMe2"]}, "checks_against_measurements": ["On 24 measured vertical ionisation energies of transition metals' compounds (d⁰ and d¹⁰ halides and oxides, metallocenes and two carbonyls), ωB97M-V is off by a mean of 0.22 eV (2.3%), which passes the limit of 5% that was set beforehand, as do its trends. It had no case like this one, so this counts as unchecked.", "On 23 measured adiabatic ionisation energies of transition metals' compounds (small oxides, carbonyls, Cp compounds and three monofluorides), ωB97M-V is off by a mean of 0.22 eV (2.9%), which passes the limit of 5% that was set beforehand, as do its trends. It had no case like this one, so this counts as unchecked.", "On 36 measured adiabatic electron affinities of transition metals' compounds (mostly oxides and carbonyls, with only two halides), ωB97M-V is off by a mean of 0.20 eV (9.8%), which passes the limit of 12% that was set beforehand, as do its trends. It had no case like this one, so this counts as unchecked.", "On 14 measured vertical detachment energies (two thirds of them of metal halides' closed-shell anions), ωB97M-V is off by a mean of 0.13 eV (2.7%), but that is too few to judge. It gave no value for 1 more. Its mean signed error is -2.0%, and its largest is 0.22 eV. Its differences between related molecules are 17% off, and 5 of the 5 that are clearly not zero have the right sign. The other methods' mean errors are PBE0-D3(BJ) 11.1% on 14, r²SCAN-D4 15.0% on 14, B2GP-PLYP-D3(BJ) 5.4% on 14, CCSD(T) 1.2% on 14.", "On 16 measured thresholds of dissociative ionisation (of halomethanes, three hydrides and three carbonyls), ωB97M-V is off by a mean of 0.25 eV (2.1%), which passes the limit of 3% that was set beforehand, as do its trends. It had no case like this one, so this counts as unchecked.", "Vertical affinities and the other thresholds have no check of their own."], "check_of_the_search": "120 of these molecules, of up to 25 atoms, were drawn at random and calculated again from other starts, with twice the search. Of 63 main-group ones, 59 kept their ionisation energies and adiabatic affinity within 0.05 eV (about 0.5% of an ionisation energy), and in 1 a value changed by over 0.2 eV or only one search found the ion. Of 57 with a transition metal, 54 kept their ionisation energies and adiabatic affinity within 0.05 eV (about 0.5% of an ionisation energy), and in none a value changed by over 0.2 eV or only one search found the ion.", "check_in_a_second_code": "Psi4 1.11 repeated ωB97M-V's single points for 56 small molecules drawn at random, from its own first guess and with no search for the electronic state. Of 99 adiabatic ionisation energies and affinities, 88 agree within 0.02 eV (about 0.2% of an ionisation energy, or 1% of an affinity), and 9 differ by over 0.1 eV. In 8 of those Psi4's total energies are the higher, as they would be if it stopped in a higher state. The median difference is 0.3 meV. ", "doubts": ["Some of these results are doubtful; see the notes after them."], "ionisation": {"vertical_ionisation_energy": {"eV": {"ωB97M-V": 6.12, "PBE0-D3(BJ)": 5.94, "r²SCAN-D4": 5.72, "B2GP-PLYP-D3(BJ)": 5.64}, "agreement": "They agree on its sign, and span 0.48 eV (8% of ωB97M-V's).", "of_which_eV": {"spin–orbit": 0.0}}, "adiabatic_ionisation_energy": {"eV": {"ωB97M-V": 5.94, "PBE0-D3(BJ)": 5.81, "r²SCAN-D4": 5.65, "B2GP-PLYP-D3(BJ)": 5.57}, "agreement": "They agree on its sign, and span 0.37 eV (6% of ωB97M-V's).", "of_which_eV": {"zero-point": 0.08, "spin–orbit": 0.0}}, "the_ion's_relaxation_from_the_neutral's_structure_in_ωB97M-V_eV": -0.25, "the_orbital_that_is_emptied_in_ωB97M-V": {"percent_on": {"Ti 3d": 78, "Ti 4s": 16}, "rms_radius_Å": 1.3, "without_that_electron_it_is_a": "singlet"}}, "attachment": {"adiabatic_electron_affinity": {"eV": {"ωB97M-V": -0.03, "PBE0-D3(BJ)": 0.01, "r²SCAN-D4": -0.05, "B2GP-PLYP-D3(BJ)": -0.08}, "agreement": "They leave its sign open, as one is within 0.05 eV of zero, and span 0.09 eV.", "of_which_eV": {"zero-point": 0.12, "spin–orbit": 0.0}}, "anion's_vertical_detachment_energy": {"eV": {"ωB97M-V": 0.43, "PBE0-D3(BJ)": 0.48, "r²SCAN-D4": 0.43, "B2GP-PLYP-D3(BJ)": 0.42}, "agreement": "They agree on its sign, and span 0.06 eV (14% of ωB97M-V's).", "of_which_eV": {"spin–orbit": 0.0}}, "the_extra_electron's_orbital_in_the_relaxed_anion_in_ωB97M-V": {"percent_on": {"Ti 3d": 72, "Ti 4s": 13, "beyond the free atoms' filled and partly filled shells": 9}, "rms_radius_Å": 1.7, "without_that_electron_it_is_a": "doublet"}, "notes": ["At the neutral's structure, Ti(NH2)(NMe2)2⁻ isn't bound in these calculations, so no vertical affinity is given.", "In ωB97M-V the anion lies above the neutral and a free electron, so it's at best metastable."]}, "breaking": {"a_threshold_is": "The least energy that an electron has to bring, for two parts at rest in their lowest forms. An ion can appear later than that, since no barrier or rate of breaking is calculated, and attachment happens only at the molecule's resonances, which aren't calculated either. A negative threshold means that the step gives out energy. To break a bond into neutrals or an ion pair, an electron usually has to excite the molecule first, which can take several eV more than the energy given. Only the breaks that are listed were calculated, and another, such as one within a ligand or the loss of H2 or HX, may need less.", "breaks": [{"parts": [{"species": "Ti(NMe2)2", "name": "bis(dimethylamido)titanium", "spins": {"Ti(NMe2)2": "triplet", "Ti(NMe2)2⁺": "doublet", "Ti(NMe2)2⁻": "doublet"}, "in_ωB97M-V_eV": {"adiabatic ionisation energy": 5.7, "adiabatic electron affinity": 0.4}}, {"species": "NH2", "name": "amino radical", "spins": {"NH2": "doublet", "NH2⁺": "triplet", "NH2⁻": "singlet"}, "in_ωB97M-V_eV": {"adiabatic ionisation energy": 11.11, "adiabatic electron affinity": 0.67}}], "thresholds": [{"bond dissociation energy at 0 K": "Ti(NH2)(NMe2)2 → Ti(NMe2)2 + NH2", "eV": {"ωB97M-V": 4.13, "PBE0-D3(BJ)": 3.98, "r²SCAN-D4": 3.97, "B2GP-PLYP-D3(BJ)": 4.13}, "agreement": "They agree on its sign, and span 0.16 eV (4% of ωB97M-V's).", "of_which_eV": {"zero-point": -0.17, "spin–orbit": 0.0}}, {"dissociative ionisation": "e⁻ + Ti(NH2)(NMe2)2 → Ti(NMe2)2⁺ + NH2 + 2 e⁻", "eV": {"ωB97M-V": 9.83, "PBE0-D3(BJ)": 9.71, "r²SCAN-D4": 9.74, "B2GP-PLYP-D3(BJ)": 9.79}, "agreement": "They agree on its sign, and span 0.12 eV (1% of ωB97M-V's).", "of_which_eV": {"zero-point": -0.14, "spin–orbit": 0.0}, "dissociation_energy_of_Ti(NH2)(NMe2)2⁺_into_these_in_ωB97M-V_eV": 3.89}, {"dissociative ionisation": "e⁻ + Ti(NH2)(NMe2)2 → Ti(NMe2)2 + NH2⁺ + 2 e⁻", "eV": {"ωB97M-V": 15.24, "PBE0-D3(BJ)": 15.08, "r²SCAN-D4": 15.05, "B2GP-PLYP-D3(BJ)": 15.22}, "agreement": "They agree on its sign, and span 0.19 eV (1% of ωB97M-V's).", "of_which_eV": {"zero-point": -0.23, "spin–orbit": 0.0}, "dissociation_energy_of_Ti(NH2)(NMe2)2⁺_into_these_in_ωB97M-V_eV": 9.3}, {"dissociative attachment": "e⁻ + Ti(NH2)(NMe2)2 → Ti(NMe2)2⁻ + NH2", "eV": {"ωB97M-V": 3.74, "PBE0-D3(BJ)": 3.73, "r²SCAN-D4": 3.78, "B2GP-PLYP-D3(BJ)": 3.96}, "agreement": "They agree on its sign, and span 0.23 eV (6% of ωB97M-V's).", "of_which_eV": {"zero-point": -0.21, "spin–orbit": 0.0}, "dissociation_energy_of_Ti(NH2)(NMe2)2⁻_into_these_in_ωB97M-V_eV": 3.71}, {"dissociative attachment": "e⁻ + Ti(NH2)(NMe2)2 → Ti(NMe2)2 + NH2⁻", "eV": {"ωB97M-V": 3.46, "PBE0-D3(BJ)": 3.44, "r²SCAN-D4": 3.44, "B2GP-PLYP-D3(BJ)": 3.49}, "agreement": "They agree on its sign, and span 0.05 eV (1% of ωB97M-V's).", "of_which_eV": {"zero-point": -0.18, "spin–orbit": 0.0}, "dissociation_energy_of_Ti(NH2)(NMe2)2⁻_into_these_in_ωB97M-V_eV": 3.44}, {"ion pair": "e⁻ + Ti(NH2)(NMe2)2 → Ti(NMe2)2⁺ + NH2⁻ + e⁻", "eV": {"ωB97M-V": 9.16, "PBE0-D3(BJ)": 9.17, "r²SCAN-D4": 9.21, "B2GP-PLYP-D3(BJ)": 9.15}, "agreement": "They agree on its sign, and span 0.06 eV (1% of ωB97M-V's).", "of_which_eV": {"zero-point": -0.15, "spin–orbit": 0.0}}]}, {"parts": [{"species": "Ti(NH2)(NMe2)", "name": "amido(dimethylamido)titanium", "spins": {"Ti(NH2)(NMe2)": "triplet", "Ti(NH2)(NMe2)⁺": "doublet", "Ti(NH2)(NMe2)⁻": "doublet"}, "in_ωB97M-V_eV": {"adiabatic ionisation energy": 5.99, "adiabatic electron affinity": 0.4}}, {"species": "NMe2", "name": "dimethylaminyl radical", "spins": {"NMe2": "doublet", "NMe2⁺": "singlet", "NMe2⁻": "singlet"}, "in_ωB97M-V_eV": {"adiabatic ionisation energy, to NMe2⁺ (rearranged)": 5.76, "adiabatic electron affinity": 0.47}, "notes": ["NMe2⁺ has 1 stretched or broken C–H bond (1.97 Å) and 1 new N–H contact at a bonding distance (1.02 Å).", "In the search's def2-SVP, the lowest form with the neutral's bonds is a triplet 3.2 eV higher, which may not be a minimum."]}], "thresholds": [{"bond dissociation energy at 0 K": "Ti(NH2)(NMe2)2 → Ti(NH2)(NMe2) + NMe2", "eV": {"ωB97M-V": 3.53, "PBE0-D3(BJ)": 3.45, "r²SCAN-D4": 3.44, "B2GP-PLYP-D3(BJ)": 3.65}, "agreement": "They agree on its sign, and span 0.21 eV (6% of ωB97M-V's).", "of_which_eV": {"zero-point": -0.15, "spin–orbit": 0.0}}, {"dissociative ionisation": "e⁻ + Ti(NH2)(NMe2)2 → Ti(NH2)(NMe2)⁺ + NMe2 + 2 e⁻", "eV": {"ωB97M-V": 9.52, "PBE0-D3(BJ)": 9.45, "r²SCAN-D4": 9.49, "B2GP-PLYP-D3(BJ)": 9.62}, "agreement": "They agree on its sign, and span 0.17 eV (2% of ωB97M-V's).", "of_which_eV": {"zero-point": -0.09, "spin–orbit": 0.0}, "dissociation_energy_of_Ti(NH2)(NMe2)2⁺_into_these_in_ωB97M-V_eV": 3.58}, {"dissociative ionisation": "e⁻ + Ti(NH2)(NMe2)2 → Ti(NH2)(NMe2) + NMe2⁺ (rearranged) + 2 e⁻", "eV": {"ωB97M-V": 9.29, "PBE0-D3(BJ)": 9.33, "r²SCAN-D4": 9.43, "B2GP-PLYP-D3(BJ)": 9.38}, "agreement": "They agree on its sign, and span 0.14 eV (2% of ωB97M-V's).", "of_which_eV": {"zero-point": 0.0, "spin–orbit": 0.0}, "dissociation_energy_of_Ti(NH2)(NMe2)2⁺_into_these_in_ωB97M-V_eV": 3.35}, {"dissociative attachment": "e⁻ + Ti(NH2)(NMe2)2 → Ti(NH2)(NMe2)⁻ + NMe2", "eV": {"ωB97M-V": 3.14, "PBE0-D3(BJ)": 3.17, "r²SCAN-D4": 3.22, "B2GP-PLYP-D3(BJ)": 3.43}, "agreement": "They agree on its sign, and span 0.29 eV (9% of ωB97M-V's).", "of_which_eV": {"zero-point": -0.18, "spin–orbit": 0.0}, "dissociation_energy_of_Ti(NH2)(NMe2)2⁻_into_these_in_ωB97M-V_eV": 3.11}, {"dissociative attachment": "e⁻ + Ti(NH2)(NMe2)2 → Ti(NH2)(NMe2) + NMe2⁻", "eV": {"ωB97M-V": 3.07, "PBE0-D3(BJ)": 3.05, "r²SCAN-D4": 3.04, "B2GP-PLYP-D3(BJ)": 3.19}, "agreement": "They agree on its sign, and span 0.15 eV (5% of ωB97M-V's).", "of_which_eV": {"zero-point": -0.23, "spin–orbit": 0.0}, "dissociation_energy_of_Ti(NH2)(NMe2)2⁻_into_these_in_ωB97M-V_eV": 3.04}, {"ion pair": "e⁻ + Ti(NH2)(NMe2)2 → Ti(NH2)(NMe2)⁻ + NMe2⁺ (rearranged) + e⁻", "eV": {"ωB97M-V": 8.89, "PBE0-D3(BJ)": 9.06, "r²SCAN-D4": 9.22, "B2GP-PLYP-D3(BJ)": 9.16}, "agreement": "They agree on its sign, and span 0.33 eV (4% of ωB97M-V's).", "of_which_eV": {"zero-point": -0.03, "spin–orbit": 0.0}}]}], "notes": ["In ωB97M-V the lowest dissociative ionisation here is e⁻ + Ti(NH2)(NMe2)2 → Ti(NH2)(NMe2) + NMe2⁺ (rearranged) + 2 e⁻, at 9.29 eV. It's the lowest in the other methods too.", "Of the thresholds given, the lowest whose ion keeps its own bonds is e⁻ + Ti(NH2)(NMe2)2 → Ti(NH2)(NMe2)⁺ + NMe2 + 2 e⁻, at 9.52 eV.", "In ωB97M-V the lowest dissociative attachment here is e⁻ + Ti(NH2)(NMe2)2 → Ti(NH2)(NMe2) + NMe2⁻, at 3.07 eV. It's the lowest in the other methods too."]}, "structures": [{"species": "Ti(NH2)(NMe2)2", "spin": "doublet", "⟨S²⟩_in_ωB97M-V": 0.75, "in_ωB97X-D3(BJ)": {"parts": [{"part": "Ti", "count": 1, "Hirshfeld_charge_e": 0.46, "Hirshfeld_spin": 0.99}, {"part": "NH2", "count": 1, "distances_Å": {"Ti–N": 1.928}, "Hirshfeld_charge_e": -0.2, "Hirshfeld_spin": 0.0}, {"part": "NMe2", "count": 2, "distances_Å": {"Ti–N": 1.906}, "Hirshfeld_charge_e": -0.13, "Hirshfeld_spin": 0.0}], "angles_degrees": {"N–Ti–N": [119, 121]}, "zero_point_energy_eV": 5.122, "atoms_Å": "Ti 0.000 0.000 0.000; N -0.563 1.480 -1.100; H 0.044 2.094 -1.629; H -1.517 1.781 -1.250; C -1.114 -1.948 2.017; N -1.314 -1.035 0.914; C -2.702 -0.922 0.512; H -0.053 -1.973 2.314; H -1.697 -1.643 2.909; H -1.418 -2.982 1.760; H -3.343 -0.550 1.336; H -3.115 -1.896 0.181; H -2.807 -0.220 -0.333; C 2.464 -1.619 0.639; N 1.858 -0.400 0.150; C 2.828 0.585 -0.283; H 1.692 -2.353 0.919; H 3.104 -2.093 -0.131; H 3.098 -1.437 1.530; H 2.322 1.497 -0.645; H 3.499 0.892 0.544; H 3.464 0.207 -1.108"}}, {"species": "Ti(NH2)(NMe2)2⁺", "spin": "singlet", "spins_relaxed": ["singlet", "triplet"], "starts_relaxed": {"by the learned potential": 34, "by DFT": 3}, "in_ωB97X-D3(BJ)": {"parts": [{"part": "Ti", "count": 1, "Hirshfeld_charge_e": 0.78}, {"part": "NH2", "count": 1, "distances_Å": {"Ti–N": 1.862}, "Hirshfeld_charge_e": -0.04}, {"part": "NMe2", "count": 2, "distances_Å": {"Ti–N": 1.827}, "Hirshfeld_charge_e": 0.13}], "angles_degrees": {"N–Ti–N": [119, 122]}, "zero_point_energy_eV": 5.197, "atoms_Å": "Ti 0.000 0.000 0.000; N -1.289 -0.515 1.240; H -1.122 -0.797 2.200; H -2.286 -0.569 1.058; C 0.299 0.908 -2.795; N -0.524 0.389 -1.707; C -1.928 0.188 -2.074; H 0.363 0.178 -3.619; H -0.139 1.841 -3.186; H 1.315 1.136 -2.444; H -2.007 -0.533 -2.904; H -2.388 1.140 -2.386; H -2.504 -0.212 -1.226; C 2.052 -0.320 1.881; N 1.765 -0.136 0.456; C 2.959 -0.102 -0.381; H 2.550 -1.287 2.058; H 1.126 -0.295 2.478; H 2.705 0.489 2.248; H 3.591 0.765 -0.126; H 3.549 -1.021 -0.231; H 2.691 -0.045 -1.445"}}, {"species": "Ti(NH2)(NMe2)2⁻", "spin": "triplet", "⟨S²⟩_in_ωB97M-V": 2.01, "spins_relaxed": ["singlet", "triplet"], "electronic_energies_of_other_low_spins_over_this_one_eV": {"singlet": {"ωB97M-V": 0.03, "PBE0-D3(BJ)": 0.16, "r²SCAN-D4": 0.06, "B2GP-PLYP-D3(BJ)": 0.16, "note": "This is a mixture of spins (⟨S²⟩ is 0.39 in ωB97M-V), so the pure singlet's gap may differ much."}}, "starts_relaxed": {"by the learned potential": 60, "by DFT": 4}, "in_ωB97X-D3(BJ)": {"parts": [{"part": "Ti", "count": 1, "Hirshfeld_charge_e": 0.14, "Hirshfeld_spin": 1.79}, {"part": "NH2", "count": 1, "distances_Å": {"Ti–N": 2.003}, "Hirshfeld_charge_e": -0.33, "Hirshfeld_spin": 0.04}, {"part": "NMe2", "count": 1, "distances_Å": {"Ti–N": 2.006}, "Hirshfeld_charge_e": -0.42, "Hirshfeld_spin": 0.11}, {"part": "NMe2", "count": 1, "distances_Å": {"Ti–N": 1.995}, "Hirshfeld_charge_e": -0.38, "Hirshfeld_spin": 0.06}], "angles_degrees": {"N–Ti–N": [106, 113, 124]}, "zero_point_energy_eV": 5.004, "atoms_Å": "Ti 0.000 0.000 0.000; N -0.509 1.936 -0.081; H 0.084 2.746 -0.207; H -1.470 2.257 -0.105; C -1.082 -1.052 2.603; N -1.215 -1.085 1.171; C -2.231 -2.014 0.763; H -0.294 -0.337 2.899; H -2.022 -0.743 3.122; H -0.802 -2.044 3.036; H -3.240 -1.766 1.176; H -2.019 -3.063 1.089; H -2.320 -2.027 -0.337; C 2.172 -2.006 0.762; N 1.845 -0.661 0.374; C 3.011 0.173 0.291; H 1.253 -2.610 0.850; H 2.845 -2.520 0.034; H 2.692 -2.049 1.749; H 2.732 1.203 0.004; H 3.562 0.243 1.261; H 3.754 -0.185 -0.462"}}], "notes_on_the_results": {"doubts": ["The singlet of Ti(NH2)(NMe2)2⁻ lies too close to its triplet to be sure of its spin.", "In the reference determinant of B2GP-PLYP-D3(BJ), Ti(NMe2)2⁻ is a mixture of spins (⟨S²⟩ is 1.41, against 0.75 for a pure doublet), which makes B2GP-PLYP-D3(BJ) less sure.", "Ti(NH2)(NMe2) keeps 1 imaginary mode, of up to 124i cm⁻¹, which pushing the atoms that way didn't remove.", "In the reference determinant of B2GP-PLYP-D3(BJ), Ti(NH2)(NMe2)⁻ is a mixture of spins (⟨S²⟩ is 1.39, against 0.75 for a pure doublet), which makes B2GP-PLYP-D3(BJ) less sure."]}, "run_times": ["ωB97X-D3(BJ) relaxations of a neutral species, with its vibrations, and its single points in four functionals and with spin–orbit coupling, and its ions at that structure, its Hartree–Fock orbitals and its dipole in small fields, in PySCF, 2 runs (19 to 22 atoms): 2,347 to 2,494 s each on 8 vCPUs (AMD EPYC, Intel Xeon).", "search over the ions' shapes, conformers and spins, with the learned potential OrbMol-v2, 5 runs (3 to 22 atoms): 16 to 172 s each on 4 vCPUs (AMD EPYC, Intel Xeon).", "ωB97X-D3(BJ) relaxations of a cation, with its vibrations, and its single points in four functionals and with spin–orbit coupling, in PySCF, 2 runs (19 to 22 atoms): 992 to 1,523 s each on 8 vCPUs (AMD EPYC).", "ωB97X-D3(BJ) relaxations of an anion, with its vibrations, and its single points in four functionals and with spin–orbit coupling, in PySCF, 2 runs (19 to 22 atoms): 2,340 to 3,965 s each on 8 vCPUs (AMD EPYC).", "ωB97X-D3(BJ) relaxations of a neutral species, with its vibrations, and its single points in four functionals and with spin–orbit coupling, and its ions at that structure, its Hartree–Fock orbitals and its dipole in small fields, in PySCF, 3 runs (3 to 13 atoms): 36 to 3,448 s each on 4 vCPUs (AMD EPYC, Intel Xeon).", "ωB97X-D3(BJ) relaxations of a cation, with its vibrations, and its single points in four functionals and with spin–orbit coupling, in PySCF, 3 runs (3 to 13 atoms): 22 to 567 s each on 4 vCPUs (AMD EPYC, Intel Xeon).", "ωB97X-D3(BJ) relaxations of an anion, with its vibrations, and its single points in four functionals and with spin–orbit coupling, in PySCF, 3 runs (3 to 13 atoms): 26 to 2,045 s each on 4 vCPUs (AMD EPYC).", "search over shapes, conformers and spins, with the learned potential OrbMol-v2 (13 atoms): 68 s on 4 vCPUs (AMD EPYC)."]}